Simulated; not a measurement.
{"formula": "CaLa3Mg2", "space_group": "P4/mmm", "property": "optical response and colour of a metal", "method": {"name": "r²SCAN", "program": "dft", "known_error": "In our tests on 21 metals, its reflectance near 633 nm missed the measured one by 4 percentage points in the median, but by 19 to 28 in copper, TiN and AuAl₂, and in an earlier test by 38 in VN."}, "notes": ["The spectrum is that of independent particles, without local fields or spin–orbit coupling. The free electrons' damping isn't calculated, but taken as 0.1 eV. The transitions between bands are smeared by 0.1 eV, and their lifetimes, which would smooth peaks and dips, are left out.", "A reflectance is a flat surface's at normal incidence, and the colour is that of its mirror reflection in daylight. They and ε are means over polarisations. The film is free-standing and has that mean ε, and the sunlight is AM1.5G. The sphere is far smaller than the wavelength, and a value for a range is a mean over photon energy.", "r²SCAN misplaces the f levels of La, so the transitions from or to them are unreliable.", "The lowest plasmon is taken as the first energy at which ε₁ rises through zero with an ε₂ under 2, or under 5 if that zero is sharp. The strongest peak of energy loss can lie far higher. Over 8 eV ε₁ often grazes zero, so the plasmon can be many eV wide, and another zero could have counted. Its energy hasn't been tested against measurement."], "structure": {"cell": {"a": 4.017, "c": 12.827}, "sites": [["Ca", "1a", 0, 0, 0], ["La", "1d", 0.5, 0.5, 0.5], ["La", "2h", 0.5, 0.5, 0.2021], ["Mg", "2g", 0, 0, 0.3489]], "relaxed_in": "r²SCAN", "starting_structure": "a calculated one from the Alexandria database"}, "values": {"unscreened_plasma_energy_of_free_electrons_eV": 2.17, "least_unscreened_plasma_energy_over_polarisations_eV": 0.94, "polarisation_of_plasmon_and_onset": "across c", "lowest_plasmon_eV": 10.09, "interband_onset_eV": null, "reflectance_percent": {"450 nm": 54, "550 nm": 61, "633 nm": 65, "650 nm": 66}, "permittivity_at_633_nm": {"ε1": -10, "ε2": 15}, "interband_ε2": {"0.5 eV": 61, "0.75 eV": 54, "1 eV": 36, "1.25 eV": 38, "1.5 eV": 31, "2 eV": 14, "3 eV": 7.8, "5 eV": 3.3}, "plasmonic_quality_−ε1/ε2_at_633_nm": 0.68, "colour_CIELAB": {"L*": 82, "a*": 2, "b*": 6, "C*": 6}, "sunlight_absorbed_by_an_opaque_piece_percent": 37, "daylight_through_a_10_nm_film_percent": 33, "width_of_hyperbolic_range_eV": 0.0, "absorption_of_a_small_sphere_in_water_um2_per_um3": {"400 to 700 nm": 25, "700 to 1350 nm": 4.4}, "mean_interband_ε2_from_800_to_2500_nm": 43}, "ground_state": {"method": "r²SCAN", "program": "dft", "energy_above_hull_meV_per_atom": 26, "magnetic_order": "none"}, "notes_on_the_results": {"notes": ["The free electrons' plasma energy is 2.17 eV (2.6 across c and 0.9 along c). The plasmon is given for light polarised across c, where the crystal conducts best. That polarisation's ε₁ first rises through zero at 0.27 eV, but with an ε₂ of 71 that is too damped to count as a plasmon. The lowest zero that is sharp, or has little loss, is the plasmon at 10.09 eV.", "For light polarised across c, the ε₂ of the transitions between bands is already over 1 at 0.3 eV, the lowest energy that is looked at, so no onset is given. A clear window, in which it stays under 1 just above the plasmon, is looked for only where the plasmon lies under 5 eV.", "At 633 nm, depending on the polarisation, it reflects 67% across c and 63% along c, a contrast of 4 points.", "The absorption of a small sphere of it in water has no strong, clear peak between 0.5 and 5 eV, but rises to 122 μm² per μm³ by 5 eV. The sphere's plasmon needs ε₁ near −3.5 and a small ε₂.", "From 0.75 eV to 0.86 eV, ε₁ is negative for one polarisation and positive for another, and that is the widest of several such stretches. But to count as hyperbolic it has to be larger in size than ε₂ in both, and no such range is 0.05 eV wide. Within that stretch it comes nearest at 0.83 eV, where ε is −1.7 + 45i across c and 2.5 + 55i along c."]}, "run_times": {"this_property": ["r²SCAN single point with independent-particle optics (6 atoms, 288 k-points, 129 bands, k·p interpolation between the k-points): 82 s on 4 vCPUs (AMD EPYC)."]}}